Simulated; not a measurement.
{"formula": "Mg2AgGa3", "space_group": "Pmm2", "property": "plasma frequency and Fermi velocity", "method": {"name": "r²SCAN", "program": "The DFT code and BoltzTraP2 26.3.1", "known_error": "In our tests on 28 metals, its plasma frequencies missed the measured ones by 13% in the median and were mostly too high, most of all in the magnets Fe and FeSn, at 1.7 and 2.6 times the measured."}, "notes": ["BoltzTraP2 interpolated the bands from 800 irreducible k-points. The sums over the Fermi surface are at 300 K, without spin–orbit coupling. The plasma frequency is Drude's, unscreened. All electrons are taken to have one mean free path λ, which isn't calculated. Correlations that make electrons heavier are left out."], "values": {"plasma_frequency_eV": 7.52, "rms_fermi_velocity_1e5_m_per_s": 11.4, "resistivity_times_mean_free_path_1e-16_ohm_m2": 10.7, "lowest_plasma_frequency_eV": 5.69, "highest_plasma_frequency_eV": 9.14, "resistivity_times_mean_free_path_along_best_axis_1e-16_ohm_m2": 7.98, "resistivity_times_mean_free_path_along_worst_axis_1e-16_ohm_m2": 15.5}, "structure": {"cell": {"a": 3.136, "b": 4.56, "c": 7.588}, "sites": [["Mg", "1a", 0, 0, 0], ["Mg", "1b", 0, 0.5, 0.485], ["Ag", "1c", 0.5, 0, 0.3257], ["Ga", "1c", 0.5, 0, 0.6658], ["Ga", "1d", 0.5, 0.5, 0.1554], ["Ga", "1d", 0.5, 0.5, 0.8211]], "relaxed_in": "r²SCAN", "starting_structure": "a calculated one from the Alexandria database"}, "ground_state": {"method": "r²SCAN", "program": "dft", "energy_above_hull_meV_per_atom": 37, "magnetic_order": "none"}, "notes_on_the_results": {"notes": ["The plasma frequency is 9.14 eV along a, 7.33 along b and 5.69 along c, with a root mean square of 7.52. On their own k-mesh, these sums have 0.30 states per eV and atom at the Fermi level.", "The resistivity times λ is 7.98 × 10⁻¹⁶ Ω m² along a, 10.9 along b and 15.5 along c, with a harmonic mean of 10.7."]}, "run_times": {"this_property": ["r²SCAN single point with band energies (6 atoms, 420 k-points, bands at 135 k-points): 14 s on 4 vCPUs (AMD EPYC).", "r²SCAN single point with band energies, 4 runs (6 atoms, 420 k-points): from 9 s (bands at 312 k-points) to 14 s (bands at 800 k-points) on 16 vCPUs (AMD EPYC), summing to 45 s.", "BoltzTraP2, band interpolation and Boltzmann transport, 3 runs (6 atoms, 5 bands): from 9 s (800 irreducible k-points) to 11 s (312 irreducible k-points) on 4 vCPUs (AMD EPYC), summing to 30 s.", "Together these used 15 vCPU-minutes."]}}